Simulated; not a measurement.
{"formula": "Nb2Ru3Si2", "space_group": "R3m", "property": "band gap under pressure", "method": {"name": "r²SCAN, from cells of slightly less and more volume with the shape and atoms relaxed, at 0 K", "program": "dft", "known_error": "In our tests of r²SCAN on nine mostly stiff crystals without moments, the gap's dE/d ln V was on average 1.0 eV from the measured one and its dE/dP 7 meV per GPa, though a soft crystal's error per GPa can be many times that."}, "notes": ["The remaining notes are on the crystal's structure and ground state.", "In an intermetallic compound, boride, carbide or silicide of a transition metal, the gap in r²SCAN can be too wide as well as too narrow."], "caution": "Some of these results are doubtful; see the notes after them.", "structure": {"cell": {"a": 4.24, "c": 20.675}, "sites": [["Nb", "3a", 0, 0, 0], ["Nb", "3a", 0, 0, 0.4889], ["Ru", "3a", 0, 0, 0.1217], ["Ru", "3a", 0, 0, 0.6185], ["Ru", "3a", 0, 0, 0.871], ["Si", "3a", 0, 0, 0.2504], ["Si", "3a", 0, 0, 0.7412]], "relaxed_in": "r²SCAN", "starting_structure": "a calculated one from the Open Quantum Materials Database"}, "values": {"gap_slope_with_pressure_meV_per_GPa": -3.5, "gap_slope_with_log_volume_eV": 0.84, "least_direct_gap_slope_with_log_volume_eV": 1.84, "hydrostatic_bulk_modulus_GPa": 237}, "ground_state": {"method": "r²SCAN", "program": "dft", "energy_above_hull_meV_per_atom": 45, "band_gap_eV": 0.24, "magnetic_order": "none"}, "notes_on_the_results": {"notes": ["With 1% less and more volume (steps of 0.01 in ln V), and the shape and atoms relaxed, the pressure changes by +2.42 and −2.32 GPa, which is a bulk modulus of 237 GPa. Each 1% of volume changes a by 0.32% and c by 0.36%.", "The r²SCAN gap changes by −8 meV when squeezed and by +8 meV when stretched, so dE/d ln V is 0.84 eV and dE/dP is −3.5 meV per GPa.", "The least direct gap changes by −19 meV when squeezed and by +18 meV when stretched, so its dE/d ln V is 1.84 eV and its dE/dP is −7.8 meV per GPa.", "A slope of under 1 eV in the volume is within the method's error, so even its sign is unsure."]}, "run_times": {"this_property": ["r²SCAN relaxation in a fixed cell, 5 runs (7 atoms, 392 k-points): from 12 s (1 step) to 28 s (6 steps) on 4 vCPUs (AMD EPYC), summing to 1.7 min.", "r²SCAN single point with band energies, 3 runs (7 atoms, 242 k-points, bands at 150 k-points): 16 to 20 s each on 4 vCPUs (AMD EPYC), summing to 53 s.", "Together these used 10 vCPU-minutes."]}}